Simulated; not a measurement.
{"formula": "Al0.75Pd0.25F3", "space_group": "R-3c", "property": "random alloy", "of": {"alloy": "Al1-xPdxF3", "x": 0.25}, "method": {"name": "r²SCAN on a special quasirandom cell of 64 atoms, at 0 K and without the entropy of mixing; the gap is HSE06's without spin–orbit coupling, from that cell's highest filled level to its lowest empty one", "program": "The DFT code, and icet 4.0 for the arrangement", "known_error": "In our one test on a magnet of a 4d or 5d metal HSE06's gap was about 2 eV wider than the measured one, and in 44 magnetic insulators of 3d metals it missed by 0.7 eV on average."}, "notes": ["Those differ slightly, which adds to the error of any difference between the runs, and can by itself fail a check.", "The gap is that of one small arrangement, whose outermost levels may lie on a few atoms, so it can differ in a larger cell.", "Without a U, r²SCAN's gap in a compound with moments on an open d shell can be several times too narrow, or missing.", "HSE06 can hold up the moments of an open d shell, and open a false gap in a compound that is really a metal, or make a real gap far too wide.", "r²SCAN can choose the wrong magnetic order for an end member, or give one to a crystal that really has none.", "The cell holds only 4 Pd atoms, so it is a rough stand-in for a random alloy.", "The distances are means over each shared site's 6 nearest atoms.", "The formation energy is relative to fcc Al, fcc Pd (ferromagnetic in r²SCAN, unlike the real metal; the moments lower that metal by about 10 meV per Pd atom) and F₂ molecules."], "values": {"band_gap_eV": 2.37, "mixing_energy_meV_per_atom": 39.1, "interaction_parameter_eV_per_shared_site": 0.834, "formation_energy_eV_per_atom": -3.229, "net_spin_moment_μB_per_atom": 0.06, "mean_sizes_of_spin_moments_in_atomic_spheres_μB": {"Pd": 0.64}, "density_g_per_cm3": 3.88, "volume_Å3_per_atom": 11.1, "volume_above_vegards_law_percent": -1.4, "mean_nearest_neighbour_distances_Å": {"Al–F": 1.81, "Pd–F": 2.01}}, "structure": {"cell": {"a": 4.887, "c": 12.88}, "sites": [[{"Al": 0.75, "Pd": 0.25}, "6b", 0, 0, 0], ["F", "18e", 0.3866, 0, 0.25]], "relaxed_in": "r²SCAN", "starting_structure": "one between the relaxed AlF3 and PdF3, both begun in the structure of AlF3, which is a measured one from the Crystallography Open Database"}, "ground_state": {"method": "r²SCAN", "program": "dft", "energy_above_hull_meV_per_atom": 44}, "notes_on_the_results": {"notes": ["Among measured and predicted phases the hull is of AlF3 (R-3c) and PdF3 (R-3), and lies 5 meV per atom below the end members in this structure, from which the mixing energy is taken.", "The cell's spins were started in the ferromagnetic order that was found for PdF3. No other start was tried, so a lower state may exist, and a real alloy's spins may be disordered. The mixing energy is taken from each end member's own lowest state, which for AlF3 has no moments.", "The structure is the supercell's average, in AlF3's symmetry, and the atoms lie up to 0.33 Å from its sites. A learned potential took the relaxation's first steps, and DFT finished it."]}, "run_times": {"this_property": ["r²SCAN single point, 9 runs: from 5 s (8 atoms, 5×5×5 k-mesh, spin-polarised) to 14 s (16 atoms, 100 k-points, spin-polarised, light settings) on 4 vCPUs (AMD EPYC), summing to 75 s.", "r²SCAN single point, 9 runs (spin-polarised): from 8 s (16 atoms, 100 k-points, light settings) to 5.3 min (64 atoms, 5×5×5 k-mesh) on 16 vCPUs (AMD EPYC), summing to 7.7 min.", "r²SCAN relaxation, 3 runs (8 atoms): from 5 s (5×5×5 k-mesh, 6 steps) to 15 s (162 k-points, spin-polarised, 7 steps) on 4 vCPUs (AMD EPYC), summing to 31 s.", "r²SCAN relaxation, 6 runs (spin-polarised): from 12 s (8 atoms, 432 k-points, 7 steps) to 5.3 min (64 atoms, 60 k-points, 6 steps) on 16 vCPUs (AMD EPYC), summing to 7.9 min.", "r²SCAN single point with band energies, 2 runs (8 atoms, 5×5×5 k-mesh): 4 s (bands at 3 k-points) and 5 s (bands at 101 k-points) on 4 vCPUs (AMD EPYC).", "r²SCAN single point with band energies, 7 runs (spin-polarised): from 8 s (8 atoms, 1,024 k-points, bands at 22 k-points) to 11 min (64 atoms, 5×5×5 k-mesh, bands at 156 k-points) on 16 vCPUs (AMD EPYC), summing to 18 min.", "The learned potential PET-MAD, first guess at the structure, which DFT may not use (8 atoms): 9 s on 4 vCPUs (Intel Xeon).", "r²SCAN single point (8 atoms, 200 k-points, spin-polarised, light settings): 21 s on 4 vCPUs (AMD EPYC).", "The learned potential PET-OMat, relaxations of the shaken end members, with the choice of their supercell (64 atoms): 39 s on 4 vCPUs (AMD EPYC).", "icet and the learned potential PET-OMat, search for a special quasirandom structure, and its relaxation to start DFT from (64 atoms): 54 s on 4 vCPUs (AMD EPYC).", "r²SCAN relaxation, unconverged (64 atoms, 60 k-points, spin-polarised, 7 steps): 6.2 min on 16 vCPUs (AMD EPYC).", "HSE06 single point (64 atoms, 12 k-points, spin-polarised): 1.9 min on 32 vCPUs (AMD EPYC).", "Together these used 12 vCPU-hours.", "Its runs, timed or not, include those on its pure end members."]}}